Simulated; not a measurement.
{"formula": "LiAg", "space_group": "Pm-3m", "property": "Seebeck coefficient against doping and temperature", "of": {"carriers": "electrons"}, "method": {"name": "Boltzmann equation at a constant relaxation time, on r²SCAN's bands with spin–orbit coupling", "program": "The DFT code and BoltzTraP2 26.3.1", "known_error": "In our tests on six undoped semimetals at 300 K, it had the wrong sign in four, and missed the measured coefficients by 9 to 177 μV/K. In later tests with the DFT code on ScAs and WSi₂, whose bands overlap by over 1 eV, it had the right signs, and missed their small coefficients by up to 7 μV/K. Our only test on a doped crystal whose bands overlap by over 0.1 eV in r²SCAN was Cu₃SbSe₄, which is really a semiconductor, and there it missed measured coefficients by up to 340 μV/K."}, "notes": ["Each mass is that of one parabolic band with as many electrons and the same conductivity or Seebeck coefficient. Those are of the electrons alone, and count the undoped crystal's own among them.", "While one sign of carrier conducts, the coefficient depends on how the relaxation time changes with energy, and not on its length. The second set of values has scattering in proportion to the density of states, which in doped crystals missed measurements by more, nearly always falling short, and sometimes had the wrong sign. Among undoped semimetals it had the measured sign in CoSi, NbP, NbAs, TaAs and ScAs, but on r²SCAN's bands not in Fe₂VAl.", "Doping only moves the Fermi level in the static crystal's bands, which is crude at 10²¹ per cm³. Phonon drag and polarons are left out, and whether the crystal can be so doped or so heated isn't calculated.", "The remaining notes are on the crystal's structure and ground state.", "A real form can lie above another if it is made at high pressure or temperature. DFT can also misrank two forms, as r²SCAN puts rutile above anatase, and hcp Co above bcc."], "caution": "Some of these results are doubtful; see the notes after them.", "values": {"net_doping_per_cm3": [1e+18, 1e+19, 1e+20, 1e+21], "seebeck_coefficient_microvolt_per_K": {"300 K": [-3, -3, -3, -3], "600 K": [-6, -6, -6, -6], "900 K": [-9, -9, -9, -9]}, "seebeck_coefficient_with_scattering_by_density_of_states_microvolt_per_K": {"300 K": [0, 0, 0, 1], "600 K": [1, 1, 1, 2], "900 K": [2, 2, 2, 2]}, "conductivity_over_relaxation_time_1e18_per_ohm_m_s": {"300 K": [1200, 1200, 1200, 1200], "600 K": [1200, 1200, 1200, 1200], "900 K": [1200, 1200, 1200, 1200]}, "undoped_seebeck_coefficient_microvolt_per_K": {"300 K": -3, "600 K": -6, "900 K": -9}, "undoped_seebeck_coefficient_with_scattering_by_density_of_states_microvolt_per_K": {"300 K": 0, "600 K": 1, "900 K": 2}, "undoped_conductivity_over_relaxation_time_1e18_per_ohm_m_s": {"300 K": 1200, "600 K": 1200, "900 K": 1200}, "undoped_carriers_of_each_sign_per_cm3": {"300 K": 7.2e+21, "600 K": 7.2e+21, "900 K": 7.3e+21}, "fermi_level_above_the_conduction_band_bottom_eV": {"300 K": [1.46, 1.46, 1.47, 1.52], "600 K": [1.46, 1.46, 1.47, 1.52], "900 K": [1.46, 1.46, 1.46, 1.51]}, "conductivity_mass_in_electron_masses": {"300 K": [0.27, 0.27, 0.27, 0.28], "600 K": [0.27, 0.27, 0.27, 0.28], "900 K": [0.27, 0.27, 0.27, 0.28]}, "seebeck_mass_in_electron_masses": {"300 K": [0.93, 0.93, 0.91, 0.98], "600 K": [0.93, 0.93, 0.94, 0.94], "900 K": [0.91, 0.91, 0.91, 0.92]}, "highest_power_factor_over_relaxation_time_1e10_W_per_m_K2_s": {"300 K": 1.4, "600 K": 4.8, "900 K": 9.9}, "doping_at_that_power_factor_per_cm3": {"300 K": 1e+21, "600 K": 1e+21, "900 K": 9e+20}, "seebeck_coefficient_at_that_power_factor_microvolt_per_K": {"300 K": -3, "600 K": -6, "900 K": -9}, "overlap_of_these_bands_eV": 5.65}, "structure": {"cell": {"a": 3.143}, "sites": [["Li", "1a", 0, 0, 0], ["Ag", "1b", 0.5, 0.5, 0.5]], "relaxed_in": "r²SCAN", "starting_structure": "a measured one from the Crystallography Open Database"}, "ground_state": {"method": "r²SCAN", "program": "dft", "energy_above_hull_meV_per_atom": 11, "magnetic_order": "none"}, "notes_on_the_results": {"notes": ["The undoped crystal's own electrons and holes change the coefficient by 10 μV/K or more up to 10²¹ per cm³ at 300 K, up to 10²¹ at 600 K and up to 10²¹ at 900 K, and the second set's often at heavier doping and lower temperature too. Those values hang on the overlap, and on giving electrons and holes the same relaxation time. r²SCAN can close a real gap. HSE06 gives these bands no gap.", "The bands have an overlap of 5.65 eV, against an overlap of 6.00 eV without spin–orbit coupling. A narrow gap or an overlap can change much with the method, and these results with it.", "Within 0.3 eV of their bottom, the conduction bands have minima at X (3 valleys). Valleys with a barrier of under 15 meV between them count as one.", "BoltzTraP2 interpolated the bands from 797 k-points that symmetry leaves distinct, and misses further points in and around the overlap by about 4 meV.", "If the real crystal has a gap, even HSE06 may leave it too narrow or closed, since the structure was relaxed without one, which can move the bonds that set it.", "The undoped values hang on the overlap, and the coefficient above all on the assumption that electrons and holes have the same relaxation time. At 600 and 900 K the two sets disagree even in its sign, so the bands alone don't settle it.", "The highest power factor is sought among the dopings of 10¹⁷ to 10²¹ per cm³ that give the coefficient the carriers' own sign, and leave the Fermi level within 0.5 eV of the overlap. At 300 and 600 K it is still rising at one of those limits. At 300, 600 and 900 K its coefficient is under 100 μV/K in size, so the carriers' own conduction of heat would leave a poor thermoelectric.", "The remaining notes are on the crystal's structure and ground state.", "The crystal lies 11 meV per atom above another structure of this formula, one from Alexandria in space group I4_1/amd."]}, "run_times": {"this_property": ["r²SCAN+SOC single point with band energies, 4 runs (2 atoms, 13×13×13 k-mesh): from 10 s (bands at 60 k-points) to 19 s (bands at 248 k-points) on 4 vCPUs (Intel Xeon), summing to 57 s.", "BoltzTraP2, band interpolation and Boltzmann transport (2 atoms, 3 bands, 797 irreducible k-points): 64 s on 4 vCPUs (AMD EPYC).", "BoltzTraP2, band interpolation and search for valleys (2 atoms, 3 bands, 797 irreducible k-points): 58 s on 4 vCPUs (AMD EPYC).", "Together these used 12 vCPU-minutes."]}}